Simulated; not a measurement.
{"material": "P6/mmm TaB₂(10-11) on P6/mmm TiB₂(10-11)", "family": "joints between two conductors", "design": {"substrate": "TiB2", "film": "TaB2", "fit": 1}, "method": "One abrupt interface between two stoichiometric slabs in vacuum, at 0 K, with the film strained to the substrate. Indices are on the axes of each space group's standard setting. Each crystal was relaxed beforehand in r²SCAN+rVV10 in VASP. The learned potential PET-MAD ranked its faces and endings, and with D3 chose the arrangement, and but for magnetic metals and some other magnets set the film's thinning and inner displacements and each slab's far face, which DFT holds as they are. r²SCAN+rVV10 in our DFT code (PAW, 480 eV, dipole correction) relaxed up to 6 Å on each side of the interface, and the same atoms of each slab alone, for up to three pairs of endings. The values are those of the pair with the highest work of separation less the cost of its two cuts, which is the potential's less what the bare slabs gain in DFT.", "check_against_measurements": {"summary": "The works were compared with published values for 30 pairs. The 6 pairs of solid elements, whose values rest on estimated surface energies, were 0.27 J/m² off (root mean square), but the 24 of a metal on a carbide, nitride or boride, mostly measured as liquid drops and then raised by 28% (the median by which the solid metals' calculated surface energies exceed their liquids' measured surface tensions), were 1.3 J/m² too high on average, and their differences hardly beat predicting none (1.15 against 1.26 J/m²). The work functions of 41 faces, nearly all of elements, were 0.31 eV off, and 0.11 eV too low on average. Works between other compounds, and the distance, are unchecked. About a fifth of the library was added after this comparison: most of its magnets, ordered alloys and semimetals, every crystal of over 24 atoms, and those with Pr, Nd or a noble gas.", "properties": {"work of separation": {"bar": "missed, with an error in a change of 1.18 J/m², against a bar of 0.45 and 1.44 for predicting no change", "least_change_taken_as_resolved": "1.45 J/m²"}, "contact potential": {"bar": "missed, with an error in a change of 0.41 eV, against a bar of 0.30 and 0.82 for predicting no change", "least_change_taken_as_resolved": "0.45 eV"}}}, "warnings": ["Nothing tests how far the two crystals would react in time, or whether this interface could be grown. Other faces, endings or oxygen contents can give very different values."], "substrate": {"formula": "TiB2", "space_group": "P6/mmm", "lattice_lengths_A": [3.026, 3.026, 3.219], "face": "(10-11)", "cells_in_the_ending": 1, "outer_planes_before_relaxing": "B, Ti at 0.3 Å, B at 0.7 Å, B at 2.0 Å", "on_the_relaxed_bare_face": "each element's outermost atom lies at a depth of 0.0 Å for B and 0.3 Å for Ti", "bare_work_function_eV": 4.62}, "film": {"formula": "TaB2", "space_group": "P6/mmm", "lattice_lengths_A": [3.082, 3.082, 3.31], "face": "(10-11)", "cells_in_the_ending": 1, "outer_planes_before_relaxing": "B, Ta at 0.3 Å, B at 0.7 Å, B at 2.1 Å", "on_the_relaxed_bare_face": "each element's outermost atom lies at a depth of 0.0 Å for B and 0.4 Å for Ta", "note": "The lattice lengths are the unstrained crystal's, and the bare levels the strained film's.", "bare_work_function_eV": 4.46}, "fit": "1 cell of TaB₂(10-11) on 1 of TiB₂(10-11), with [1-210] along [1-210], in 12.6 Å² and 36 atoms; the film is strained by −1.8% and −2.4% in the plane and +0.8% along its normal", "values": {"work_of_separation_J_per_m2": 5.54, "shortest_distance_across_A": 1.76, "contact_potential_eV": -0.15}, "standard_errors": {}, "definitions": {"work_of_separation_J_per_m2": "The energy to part the interface into two relaxed slabs, with the film still strained.", "shortest_distance_across_A": "The shortest distance between an atom of the substrate and one of the film.", "contact_potential_eV": "The film's work function less the substrate's, on the bare faces that join."}, "search": ["the learned potential PET-MAD, with D3's dispersion, relaxed 32 placings, and has a work of separation of 6.22 J/m² for this one", "TiB₂ ends, before relaxing and in one cell of its face, in B, Ti at 0.3 Å, B at 0.7 Å, B at 2.0 Å", "TaB₂ ends, before relaxing and in one cell of its face, in B, Ta at 0.3 Å, B at 0.7 Å, B at 2.1 Å"], "other_endings": [], "bonding": "shortest distance across 1.76 Å (B–B, the film's atom first); contacts within 1.17 times their covalent radii and 0.7 Å of both atoms' shortest: B–B 8.0 per nm² at 1.76 Å, B–Ti 23.9 per nm² at 2.35–2.37 Å, Ta–B 23.9 per nm² at 2.42–2.43 Å, Ta–Ti 15.9 per nm² at 3.04 Å", "structure": {"cell_A": [[3.026, 0.0, 0.0], [-1.513, 4.151, 0.0], [0.0, 0.0, 38.4]], "symbols": "B Ti B B Ti B B Ti B B Ti B B Ti B B Ti B B Ta B B Ta B B Ta B B Ta B B Ta B B Ta B", "substrate_atoms": 18, "positions_from_the_learned_potential_A": [[0.0, 1.77, 7.61], [1.51, 0.08, 7.91], [1.51, 2.39, 8.07], [1.51, 3.48, 9.55], [0.0, 1.69, 9.92], [-0.0, 4.04, 10.22], [1.51, 0.98, 11.6], [1.51, 3.34, 11.92], [0.0, 1.54, 12.26], [-0.0, 2.64, 13.61], [1.51, 0.84, 13.94], [1.51, 3.19, 14.28], [-0.0, 0.15, 15.63], [0.0, 2.5, 15.97], [1.51, 0.7, 16.3], [1.51, 1.81, 17.63], [1.51, 4.15, 18.0], [-0.0, 2.37, 18.29], [-0.0, 4.08, 30.79], [-0.0, 1.66, 30.35], [1.51, 3.43, 30.58], [1.51, 2.35, 28.7], [-0.0, 4.12, 28.36], [-0.0, 1.77, 28.03], [-0.0, 0.65, 26.63], [1.51, 2.45, 26.29], [1.51, 0.1, 25.94], [-0.0, 3.15, 24.54], [-0.0, 0.81, 24.19], [1.51, 2.61, 23.85], [1.51, 1.51, 22.46], [-0.0, 3.31, 22.11], [-0.0, 0.96, 21.77], [1.51, 4.01, 20.36], [1.51, 1.65, 20.04], [-0.0, 3.47, 19.66]], "relaxed_positions_A": [[0.0, 1.77, 7.61], [1.51, 0.08, 7.91], [1.51, 2.39, 8.07], [1.51, 3.48, 9.55], [0.0, 1.69, 9.92], [-0.0, 4.04, 10.22], [1.51, 0.98, 11.6], [1.51, 3.34, 11.92], [0.0, 1.54, 12.26], [0.0, 2.64, 13.61], [1.51, 0.84, 13.95], [1.51, 3.2, 14.29], [-0.0, 0.15, 15.64], [-0.0, 2.5, 15.99], [1.51, 0.7, 16.31], [1.51, 1.81, 17.66], [1.51, 4.16, 18.03], [-0.0, 2.38, 18.32], [0.01, 4.06, 30.86], [0.01, 1.65, 30.42], [1.52, 3.41, 30.65], [1.52, 2.34, 28.78], [0.01, 4.11, 28.43], [0.01, 1.76, 28.1], [0.01, 0.63, 26.7], [1.52, 2.43, 26.36], [1.52, 0.08, 26.01], [0.01, 3.14, 24.61], [0.01, 0.79, 24.26], [1.52, 2.59, 23.9], [1.51, 1.5, 22.51], [-0.0, 3.31, 22.16], [-0.0, 0.95, 21.8], [1.51, 4.02, 20.4], [1.51, 1.67, 20.08], [-0.01, 3.48, 19.69]], "largest_force_eV_per_A": 0.009}, "run_times": ["structure search with the learned potential PET-MAD and D3 (36 atoms): 73 s on 16 vCPUs (AMD EPYC).", "r²SCAN+rVV10 relaxation of a slab in our DFT code, 3 runs (18 to 36 atoms): 20 to 57 s each on 16 vCPUs (AMD EPYC).", "r²SCAN+rVV10 single point of a slab in our DFT code, 3 runs (18 to 36 atoms): 10 to 46 s each on 16 vCPUs (AMD EPYC)."]}